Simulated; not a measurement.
{"formula": "Sc6FeRu5", "space_group": "Immm", "property": "Bader charges", "method": {"name": "r²SCAN, with Bader's analysis of the density", "program": "our DFT code", "known_error": "In our tests on over 100 crystals, our DFT code's and VASP's mean charges of an element differed by 0.01 e in the median, and by about 0.3 e at most, in perchlorates, where our DFT code's match a calculation with all the electrons."}, "notes": ["Sites are numbered by element in the order of the structure's list, and are given only where an element's atoms differ by 0.05 e or more.", "A Bader charge is not an oxidation state: in a salt it's usually smaller, and in an alloy it also counts how the atoms share the space.", "Our own script averages the atoms' charges, and gives any maximum of the density on a bond between two like atoms of a non-metal or metalloid to those atoms.", "Electrons between the atoms, as in an electride, count as an atom's unless the density has a maximum there.", "The remaining notes are on the crystal's structure and ground state.", "r²SCAN puts the magnetic metals Cr, Fe and Co too low in energy beside many of their compounds, so one that has been made can seem unstable, most of all where that element is among its competing phases.", "r²SCAN can give a metal moments that are too large, or that the real one lacks, and can choose the wrong order."], "structure": {"cell": {"a": 4.488, "b": 6.458, "c": 13.613}, "sites": [["Sc", "4g", 0, 0.26, 0], ["Sc", "8l", 0, 0.245, 0.33], ["Fe", "2b", 0, 0.5, 0.5], ["Ru", "2c", 0.5, 0.5, 0], ["Ru", "4i", 0, 0, 0.1611], ["Ru", "4j", 0.5, 0, 0.3322]], "relaxed_in": "r²SCAN", "starting_structure": "a calculated one from the Alexandria database"}, "values": {"mean_charges_e": {"Sc": 1.47, "Fe": -0.75, "Ru": -1.61}, "charges_of_unlike_sites_e": {"Ru1": -1.66, "Ru2": -1.66, "Ru3": -1.55}, "mean_basin_volumes_Å3": {"Sc": 10.2, "Fe": 19.0, "Ru": 23.4}}, "ground_state": {"method": "r²SCAN", "program": "our DFT code", "energy_above_hull_meV_per_atom": 33, "magnetic_order": "antiferromagnetic"}, "run_times": {"this_property": ["Our DFT code, r²SCAN single point with Bader charges (24 atoms, 240 k-points, spin-polarised): 83 s on 16 vCPUs (AMD EPYC)."]}}